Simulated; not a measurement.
{"formula": "LaN", "space_group": "Fm-3m", "property": "sound speeds, the Debye temperature, and rough estimates of the thermal conductivity", "method": {"name": "Christoffel's equation for sound, starting from the crystal as relaxed in revTPSS", "program": "VASP 6.6.1", "run_in": "revTPSS", "by_quantity": ["Debye temperature, longitudinal speed of sound, transverse speed of sound: revTPSS, from the elastic constants"], "in_general": "The elastic constants, from strained cells in the ground state's own method, give the speeds and the Debye temperature. Cahill's model gives the conductivity of a glass, and Slack's formula a rough one for the crystal, with no scattering calculated and the anharmonicity guessed from Poisson's ratio. In our test on 51 measured crystals, with r²SCAN's elastic constants, Slack's was typically off by a factor of 2.6, either way. The ground state's own program gives the stresses. Our own scripts fit the elastic constants to them, and apply the published formulas."}, "structure": {"cell": {"a": 5.294}, "sites": [["La", "4a", 0, 0, 0], ["N", "4b", 0.5, 0.5, 0.5]], "relaxed_in": "revTPSS", "starting_structure": "a measured one from the Crystallography Open Database"}, "values": {"longitudinal_sound_speed_of_a_polycrystal_in_km/s": 5.67, "shear_sound_speed_of_a_polycrystal_in_km/s": 3.22, "Debye_mean_of_the_sound_speeds_in_km/s": 3.57, "highest_sound_speed_in_any_direction_in_km/s": 5.72, "lowest_sound_speed_in_any_direction_in_km/s": 3.17, "acoustic_impedance_of_a_polycrystal_in_MRayl": 38.8, "Debye_temperature_from_the_elastic_constants_in_K": 402, "least_lattice_thermal_conductivity_at_300_K_by_Cahill's_model_in_W/(m_K)": 0.86, "lattice_thermal_conductivity_at_300_K_by_Slack's_formula_in_W/(m_K)": null}, "notes_on_the_results": {"notes": ["Sound, from the elastic constants by VASP's revTPSS: in a polycrystal 5.67 km/s lengthwise and 3.22 in shear, from a bulk modulus of 125 GPa, a shear modulus of 70.8 GPa and a density of 6.85 g/cm³. Its acoustic impedance is 38.8 MRayl.", "The three waves' speeds in km/s are 5.72, 3.17 and 3.17 along a. Over all directions they range from 3.17 to 5.72.", "Debye temperature: 402 K, from a mean speed of 3.57 km/s, which is over the single crystal's directions and weights the slowest waves most.", "Cahill's model gives 0.86 W/(m K) at 300 K for the conductivity that its lattice would have as a glass, which is roughly the least that it could have.", "In revTPSS it is a metal, whose electrons carry and scatter heat, so Slack's estimate is left out."]}, "run_times": {"this_calculation": ["The learned potential PET-OMat, finite-difference Hessian to precondition DFT's relaxation, 2 runs (2 atoms): 1 s each on 4 vCPUs (AMD EPYC).", "VASP, revTPSS relaxation in a fixed cell for the elastic constants, 2 runs (2 atoms, 22×22×22 k-mesh, 1 step): 2.9 min each on 16 vCPUs (AMD EPYC).", "Together these used 93 vCPU-minutes."]}}